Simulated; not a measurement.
{"formula": "Ta5Si3", "space_group": "I4/mcm", "property": "phonon-limited electrical resistivity", "method": {"name": "Harmonic phonons and their coupling to the electrons by linear response in PBEsol, with spin–orbit coupling, and then the Boltzmann equation, whose result our own script scales to the converged plasma energy", "program": "dft", "known_error": "In our tests on 16 heavy metals it gave 0.6 to 1.3 times the measured resistivities, and typically 0.85 times."}, "notes": ["The mesh of phonons stands for a supercell 15 Å wide. The electrons' smearing of 0.4 eV, with which the phonons were calculated, can hide a weak charge-density wave. For the sums over the Fermi surface, the phonons and their coupling were interpolated onto a much denser mesh.", "The resistivity that is given without an axis is the inverse of the conductivity's mean over directions, the mean free path is a mean too, and the plasma energy a root mean square.", "In our tests on 19 superconductors, which were without spin–orbit coupling, λ in PBEsol missed the value inferred from experiment by a factor of 1.4 on average.", "It's in PBEsol since we don't run r²SCAN's linear response with spin–orbit coupling.", "The remaining notes are on the crystal's structure and ground state.", "A real form can lie above another if it is made at high pressure or temperature. DFT can also misrank two forms, as r²SCAN puts rutile above anatase, and hcp Co above bcc."], "caution": "Some of these results are doubtful; see the notes after them.", "values": {"resistivity_300K_microohm_cm": 98, "resistivity_by_axis_300K_microohm_cm": {"a": 120, "c": 70}, "resistivity_rise_300K_percent_per_K": 0.37, "resistivity_77K_microohm_cm": 15, "resistivity_of_8nm_wire_along_best_of_three_axes_300K_microohm_cm": 96, "current_weighted_mean_free_path_300K_nm": 4.2, "drude_lifetime_300K_fs": 12, "electronic_thermal_conductivity_by_wiedemann_franz_300K_W_per_m_K": 7.5, "plasma_energy_eV": 2.0, "plasma_energy_by_axis_eV": {"a": 1.8, "c": 2.4}, "root_mean_square_fermi_speed_1e6_m_per_s": 0.25, "states_of_both_spins_at_fermi_level_per_eV_per_atom": 0.38, "electron_phonon_coupling_lambda": 0.34, "transport_electron_phonon_coupling": 0.34, "phonon_energy_below_which_half_of_the_transport_coupling_lies_meV": 16, "phonon_energy_below_which_half_of_the_resistivity_at_77K_lies_meV": 15}, "measured": ["Measured: resistivity 108 μΩ cm."], "structure": {"cell": {"a": 9.957, "c": 5.094}, "sites": [["Ta", "4b", 0, 0.5, 0.25], ["Ta", "16k", 0.0751, 0.2198, 0], ["Si", "4a", 0, 0, 0.25], ["Si", "8h", 0.1653, 0.6653, 0]], "relaxed_in": "r²SCAN", "starting_structure": "a measured one from the Crystallography Open Database"}, "ground_state": {"method": "r²SCAN", "program": "dft", "energy_above_hull_meV_per_atom": 53, "magnetic_order": "none"}, "notes_on_the_results": {"notes": ["The values aren't for the structure given, but for the one to which it relaxes again in PBEsol without spin–orbit coupling, where its volume is 1.2% smaller.", "The density of states is averaged over much less than 0.1 eV, and a mean over that range differs from it.", "In μΩ cm, the resistivity is 1207 times the transport coupling, λ_tr, over the square of the plasma energy in eV, times 0.95 for how fully 300 K excites the phonons, and times 1.02 for the rest: the current favours the states that scatter least, and the bands change within kT of the Fermi level. The rise with temperature and the value at 77 K are by Ziman's formula, which at 77 K lay 10 to 80% above the full Boltzmann equation in our tests.", "The wire is a square one along c, the best of three directions at right angles, whose walls scatter every electron diffusely. Wires in other directions may differ: in our two tests on cubic metals, they gave up to 7% more in NiAl, and about twice as much in ReO₃.", "The mean free path isn't scaled to the converged plasma energy, and its convergence with the mesh for the Fermi surface wasn't checked. With an eighth of the points on the mesh for the Fermi surface, the resistivity comes out within 1%, and the wire's differs by 1%. The full mesh's density of states is within 3% of the converged one. The phonons' own mesh wasn't refined. The phonons were calculated directly at none of the wavevectors that would double the primitive cell, so an instability there could be missed.", "The remaining notes are on the crystal's structure and ground state.", "The crystal lies 53 meV per atom above another structure of this formula, a measured one (COD 1528331) in space group I4/mcm too but with its atoms arranged differently.", "Spin–orbit coupling takes the ground state's density of states at the Fermi level from 0.42 to 0.33 per eV per atom."]}, "run_times": {"this_property": ["PBEsol single point, 2 runs (16 atoms): 10 s (45 k-points) and 33 s (360 k-points) on 4 vCPUs (Intel Xeon).", "PBEsol relaxation (16 atoms, 160 k-points, 6 steps): 9 s on 16 vCPUs (AMD EPYC).", "PBEsol+SOC DFPT electron–phonon coupling with its ground state, Boltzmann resistivity and Eliashberg equations (16 atoms, 6×6×6 k-mesh, 3×3×3 q-mesh, 16×16×16 fine k- and q-mesh): 3.1 h on 60 vCPUs (Intel Xeon).", "Together these used 185 vCPU-hours."]}}